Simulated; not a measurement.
{"formula": "PuCu2Si2", "space_group": "I4/mmm", "property": "electric field gradients and quadrupole couplings", "method": {"name": "r²SCAN", "program": "dft", "known_error": "In our tests on 74 crystals, none a known magnet or with a U, 83 quadrupole couplings lay typically 10% from the measured ones, but small ones can be far off, and in four salts with nearly degenerate d orbitals Fe's Mössbauer splittings were mostly 1.6 to 3 times too large."}, "notes": ["The gradients are for atoms at rest. Vzz is the tensor's principal value of largest size. A coupling is the size of eQVzz/h, for the isotope's tabulated quadrupole moment Q (Stone, IAEA, INDC(NDS)-0833, 2021).", "Spin–orbit coupling is left out, which can move the gradients at and beside Pu. In our tests it moved some heavy elements' by next to nothing, and Bi's in Bi₂Se₃ by over half.", "The remaining notes are on the crystal's structure and ground state.", "A partly filled 5f shell has several states in r²SCAN, and a calculation can end in one that is up to 0.1 eV per atom above the lowest, with another gap and another ranking of the magnetic orders. In our tests, r²SCAN's volumes for metals with moments on plutonium ran from 6% too small to 10% too large.", "The ground state's moments on plutonium are the spins alone, without the orbital moments that spin–orbit coupling brings. The real moments on plutonium, and their order, may be quite different, and in many such metals they vanish.", "DFT can miss strong correlation in the 5f bands of plutonium, so the real states at the Fermi level may be quite different.", "r²SCAN can give a metal moments that are too large, or that the real one lacks, and can choose the wrong order."], "caution": "Some of these results are doubtful; see the notes after them.", "structure": {"cell": {"a": 4.011, "c": 9.839}, "sites": [["Pu", "2a", 0, 0, 0], ["Cu", "4d", 0, 0.5, 0.25], ["Si", "4e", 0, 0, 0.3804]], "relaxed_in": "r²SCAN", "starting_structure": "a calculated one from the Materials Project"}, "values": {"sites": {"Pu": {"Vzz_1e21_V_per_m2": null}, "Cu": {"Vzz_1e21_V_per_m2": -1.68, "asymmetry": 0.06, "Vzz_axis": "along c", "isotope": "63Cu", "quadrupole_coupling_size_MHz": 8.92, "highest_NQR_line_MHz": 4.46}, "Si": {"Vzz_1e21_V_per_m2": 1.68, "asymmetry": 0.04}}}, "ground_state": {"method": "r²SCAN", "program": "dft", "energy_above_hull_meV_per_atom": 0, "magnetic_order": "antiferromagnetic"}, "notes_on_the_results": {"notes": ["In 10²¹ V/m², Vzz comes out as +31.3 (asymmetry 0.03) at Pu. That isn't given as a value, since the f shell may be partly filled, and this calculation can't be relied on for which of its orbitals are filled.", "Among the atoms of Cu, Vzz lies along 2 different directions.", "By Löwdin's projections, Cu's d orbitals hold 9.67 electrons, and dxy + dx²−y² − (dxz + dyz)/2 − dz² is +0.03, with z along the axis of Vzz. These counts move charge from anions to cations, so they compare only between sites with like neighbours, and to about 0.03 electron. A positive imbalance makes Vzz more positive, but uneven p orbitals, which aren't counted, often outweigh it.", "At Si, a coarser mesh of k-points may change the gradient by up to a quarter, or by 0.04 × 10²¹ V/m² where it is small.", "The gradients are those of the magnetic state, whose order, uneven filling of the orbitals or slight distortion can give a site a gradient or an asymmetry that the structure's symmetry forbids. Where it makes a site's atoms differ, the largest is given. Vzz runs from +1.54 to +1.68 at Si. An NQR line leaves out the hyperfine field of that order, which would split it.", "The remaining notes are on the crystal's structure and ground state.", "Spin–orbit coupling takes the ground state's density of states at the Fermi level from 0.34 to 0.51 per eV per atom. So large a change may come from a sharp peak, and is then unreliable."]}, "run_times": {"this_property": ["r²SCAN single point with electric field gradients, 2 runs (20 atoms, spin-polarised): 6.4 min (288 k-points) and 7.8 min (616 k-points) on 16 vCPUs (AMD EPYC).", "r²SCAN single point (20 atoms, 432 k-points, spin-polarised): 8.8 min on 16 vCPUs (AMD EPYC).", "Together these used 6.1 vCPU-hours."]}}